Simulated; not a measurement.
{"title": "On bare CuO(111), one Cu atom takes 2 acnac", "sort": "removal by an acid", "process": "A model of a step in thermal atomic layer etching. Materials and reagents are varied systematically, so this pair needn't be a known or workable etch.", "surface": "bare CuO(111). The reacting atom is one of the top Cu atoms, chosen for its low coordination. It starts with 3 O as neighbours.", "notation": "Each energy is that of its equation's right side less the left, so it's negative where energy is released. What isn't in square brackets is a gas. acnac is 4-iminopent-2-en-2-olate.", "series": [{"series": "On oxides, a metal atom takes 2 acnac", "what_changes": "the surface", "here": "bare CuO(111)"}, {"series": "On bare CuO(111), one Cu atom takes 2 of an anionic ligand", "what_changes": "the ligand", "here": "acnac"}, {"series": "On bare CuO(111), one Cu atom takes one acnac after another", "what_changes": "their number", "here": 2}, {"series": "On oxides, a metal atom takes as many acnac as its valence", "what_changes": "the surface", "here": "bare CuO(111)"}], "method": {"slab": "The slab was cut from the crystal, at r²SCAN+rVV10's lattice, as a stoichiometric and nonpolar one whose ending the learned potential PET-MAD chose. Both its sides were relaxed in r²SCAN+rVV10 before its lowest atoms were held. Its ions start in high spin, in an antiferromagnetic order. The searches for lower electronic states keep that order, and no Hubbard U is used. For this record DFT relaxed all but the 32 held atoms of the slab's 128 (Cu₆₄O₆₄), in a periodic cell of 11.49 by 12.90 Å at 111° (1.39 nm²) that is 27.5 Å high.", "dft": "Plane-wave PAW DFT in our DFT code, with a cutoff of 570 eV (around which the plane waves fade out), a 2×2 mesh of k-points shifted from Γ by 0.5 and 0.5 of a step, Gaussian smearing of 0.02 eV and a dipole correction. Each gas is one molecule in a box, at the same cutoff. Structures were converged on r²SCAN+rVV10's own forces, to 0.03 eV/Å unless a doubt says otherwise, by our optimiser, in which a learned potential only chooses the next point. Each energy is then a single point with a search for lower electronic states, magnetic ones included. The values in HSE06-D3(BJ), rev-vdW-DF2 and RPBE are such single points on r²SCAN+rVV10's structures, and not those methods' own minima or saddles. RPBE has no dispersion term, so can put a state that dispersion binds, as it does a large adsorbed molecule, far too high.", "search": "Each changed surface was searched with the potential PET-MAD-S 1.6, learned from r²SCAN without spin, with D3(BJ) added, in 432 to 720 relaxations from random starts, short hot dynamics, ligands placed anew, hops of anions and hops of protons. The lowest forms were then annealed and ranked again by a second learned potential, for further starts. Only forms in which every ligand is whole and bonded to the reacting atom, and no other metal atom has moved by over 1.6 Å, were counted. Those counts include a deeper search, from new starts and with more moves of anions, for the surface with 1 acnac on its Cu atom and 1 H on its O atoms, the surface with 2 acnac on its Cu atom and 2 H on its O atoms and the surface without its Cu atom and with 2 H in its place. The vacancy was also searched without the limit on moves, which found nothing over 0.1 eV below the given form. More starts were then made from these states' forms and their relatives' (with other ligands, or more or fewer, on this slab or a like one), and most were first relaxed and ranked with a second learned potential. Such a start led DFT to the given form of [the surface without its Cu atom and with 2 H in its place]. This record's counts and times leave out that ranking, and the starts that weren't kept. Molecules' shapes and spins were searched with the learned potential OrbMol-v2. DFT relaxed the lowest one or few of each, and its own lowest is given. A lower form may exist.", "crystal": "The bulk crystal is CuO in the space group P2_1/c, relaxed in r²SCAN+rVV10, with a 3×6×4 mesh of k-points. It starts as an antiferromagnet, and its largest moment in μB ends at 0.7 in HSE06-D3(BJ), 0.4 in RPBE, 0.3 in rev-vdW-DF2 and 0.6 in r²SCAN+rVV10."}, "known_errors": ["This sort missed our check against whether acetylacetone etches oxide powders continuously, a little or not at all, which tests only an order. Over 9 cases, the energy of an atom's whole removal from one flat face in r²SCAN+rVV10 put 7 of 20 like pairs (35%) in the measured order, where the mark was 75% and chance gives 50%. So these energies alone don't tell which oxides an acid etches. No other acid was tested. Split afterwards, 4 of 6 pairs of one valence were right, but only 3 of the other 14. The likely reason is that these energies lack the entropy of the gas that is used up, and so favour a metal that takes more ligands.", "A search with twice the effort and another seed led DFT to a form of one of the changed surfaces over 0.1 eV lower in 11 of 46 repeated cases (by up to 1.33 eV). Those repeats were made without any deeper search. On halides, slabs with 1.5 to 2.1 times the atoms changed 12 cases' energies by 0.076 eV on average (2.1% of their mean size), and by at most 0.22. VASP, on the same structures and where it found the same total moments, changed 26 cases' energies by 0.035 eV on average (1.3% of their mean size), and by at most 0.18. A finer k-mesh changed 24 cases' energies by 0.007 eV on average (0.2% of their mean size), and by at most 0.08.", "With two or more ligands on the atom, one search alone can miss a far lower form. ", "Molecules and crystals passed our check of the changes between like cases, against measured or tabulated enthalpies, which include the vibrations that these energies lack. r²SCAN+rVV10's mean errors, with their shares of the enthalpies' mean size, were 0.17 eV (5%) for 19 sublimations of halides, 0.10 eV (9%) for 13 gaseous dimers and adducts, 0.31 eV (33%) for 9 gas reactions that each exchange two to four F for Cl (half of it from InF₃ alone) and 0.33 eV (35%) for 4 reactions that form gaseous acetylacetonates. In the first two groups its values mostly lie above the enthalpies. On r²SCAN+rVV10's structures the four shares were 4, 8, 50 and 52% in HSE06-D3(BJ); 11, 10, 39 and 46% in rev-vdW-DF2; 43, 42, 41 and 53% in RPBE; 4, 5, 35 and 24% in ωB97M-V.", "Energies are electronic ones, extrapolated to no smearing, with no zero-point, thermal or entropy terms and no spin–orbit coupling. They hold for this slab and coverage, and the slab's size wasn't varied for this case.", "These are differences between minima. No barrier was calculated, nor any decomposition of the ligands, and each gas is the one written molecule, though some would condense or form larger ones."], "doubts": ["r²SCAN+rVV10 makes CuO's cell 10% shorter along a and 14% longer along b than measured (Crystallography Open Database, 7212242), and the slab has that lattice.", "Some of these results are doubtful; see the notes after them."], "values": [{"quantity": "energy to take up the last ligand from its acid", "definition": "[the surface with 1 acnac on its Cu atom and 1 H on its O atoms] + Hacnac → [the surface with 2 acnac on its Cu atom and 2 H on its O atoms]", "eV": {"r²SCAN+rVV10": -1.27, "HSE06-D3(BJ)": -0.9, "rev-vdW-DF2": -1.1, "RPBE": 0.23}, "agreement": "The 3 methods with dispersion agree on the sign, and span 0.37 eV, or 29% of r²SCAN+rVV10's value. RPBE, without dispersion, has the opposite sign to r²SCAN+rVV10."}, {"quantity": "energy for the atom to leave with its ligands", "definition": "[the surface with 2 acnac on its Cu atom and 2 H on its O atoms] → [the surface without its Cu atom and with 2 H in its place] + Cu(acnac)₂", "eV": {"r²SCAN+rVV10": 2.46, "HSE06-D3(BJ)": 1.97, "rev-vdW-DF2": 2.05}}, {"quantity": "energy of the whole removal from this site", "definition": "[the starting surface] + 2 Hacnac → [the surface without its Cu atom and with 2 H in its place] + Cu(acnac)₂", "eV": {"r²SCAN+rVV10": -0.9, "HSE06-D3(BJ)": -0.99}}, {"quantity": "energy of the whole removal from the bulk crystal", "definition": "[one Cu atom's share of the bulk crystal] + 2 Hacnac → Cu(acnac)₂ + H₂O", "eV": {"r²SCAN+rVV10": 0.1, "HSE06-D3(BJ)": 0.09, "rev-vdW-DF2": 0.07, "RPBE": -0.33}, "agreement": "The 3 methods with dispersion agree on the sign, and span 0.03 eV. RPBE, without dispersion, has the opposite sign to r²SCAN+rVV10."}], "notes": ["In the search for the surface with 2 acnac on its Cu atom and 2 H on its O atoms, the learned potential met a form 0.25 eV below its own lowest, in which a ligand was no longer bonded to the reacting atom, and which DFT didn't calculate. That form was passed over, so the state may be metastable.", "For the surface with 2 acnac on its Cu atom and 2 H on its O atoms, a form whose total moment is 2 μB smaller lies only 0.20 eV higher in r²SCAN+rVV10. The other methods didn't calculate it.", "With 2 acnac, the Cu atom has moved 3.7 Å from its site, and is already partly removed.", "In RPBE and rev-vdW-DF2 a slab has next to no gap where r²SCAN+rVV10 gives it one, so those values are less sure.", "HSE06-D3(BJ)'s values are less sure, since the program warned of the surface with 2 acnac on its Cu atom and 2 H on its O atoms (lost charge order).", "rev-vdW-DF2's values are less sure, since the program warned of the starting surface, the surface with 1 acnac on its Cu atom and 1 H on its O atoms, the surface with 2 acnac on its Cu atom and 2 H on its O atoms and the surface without its Cu atom and with 2 H in its place (changed order, unconfirmed state, lower energy magnetic state).", "In rev-vdW-DF2 the atoms' moments differ much from r²SCAN+rVV10's in the starting surface, the surface with 1 acnac on its Cu atom and 1 H on its O atoms, the surface with 2 acnac on its Cu atom and 2 H on its O atoms and the surface without its Cu atom and with 2 H in its place.", "RPBE's values are less sure, since the program warned of the starting surface, the surface with 1 acnac on its Cu atom and 1 H on its O atoms, the surface with 2 acnac on its Cu atom and 2 H on its O atoms and the surface without its Cu atom and with 2 H in its place (changed order, lower energy magnetic state, unconfirmed state).", "In RPBE the atoms' moments differ much from r²SCAN+rVV10's in the starting surface, the surface with 1 acnac on its Cu atom and 1 H on its O atoms, the surface with 2 acnac on its Cu atom and 2 H on its O atoms and the surface without its Cu atom and with 2 H in its place."], "states": {"about": "All of these are r²SCAN+rVV10's, unless a key names another method. An atom's number is its place in the cell, and a bonded neighbour is any atom within about 1.3 times the sum of the covalent radii. Atoms' moments are Hirshfeld's. A slab's gap and edges are those of the whole thin slab at its k-points, surface states and underside included, so they aren't the material's own. Those points omit Γ, so they can overstate even the slab's gap, and serve only to compare states. Where a molecule has no bound empty level, its LUMO is a state of its box. The dipole is the whole cell's, and is positive where its positive end is on top. Numbers differ from state to state. Positions are those of the reacting atom, its ligands and their bonded neighbours, or of the atoms around a vacancy, with the vacuum along +z.", "each": [{"state": "the starting surface", "formula": "Cu₆₄O₆₄", "bonded_neighbours_Å": {"Cu60": "O120 1.81, O112 1.90, O100 1.93"}, "bonds_that_tie_it_to_the_surface_Å": {"Cu60": [1.81, 1.9, 1.93]}, "bader_charges_e": {"Cu60": 0.99}, "moments_muB": {"cell": 0.0, "Cu60": 0.51, "sizes on the other Cu": "0.51 to 0.57"}, "gap_eV": {"r²SCAN+rVV10": 0.4, "HSE06-D3(BJ)": 2.13}, "band_edges_from_the_vacuum_eV": {"r²SCAN+rVV10": {"highest_filled": -5.41, "lowest_empty": -5.01}, "HSE06-D3(BJ)": {"highest_filled": -6.24, "lowest_empty": -4.11}}, "dipole_e_Å": 0.0, "positions_Å": "Cu60 -0.82 9.62 13.59; O100 -0.86 9.41 11.67; O112 -0.52 11.47 13.26; O120 -1.07 7.91 14.11"}, {"state": "the surface with 1 acnac on its Cu atom and 1 H on its O atoms", "formula": "Cu₆₄C₅H₉NO₆₅", "other_starts_relaxed_by_dft_lie_higher_by_eV": [0.01, 0.08, 0.08, 0.1], "bonded_neighbours_Å": {"Cu60": "O112 1.93, O100 1.95, O120 2.01, N135 1.96, Cu62 2.77", "H144": "O120 0.97"}, "bonds_that_tie_it_to_the_surface_Å": {"Cu60": [1.93, 1.95, 2.01]}, "ligands'_bonds_to_metal_atoms_Å": ["acnac: O129–Cu45 1.93, N135–Cu60 1.96"], "rise_from_its_starting_place_Å": 0.2, "bader_charges_e": {"Cu60": 1.11, "O129": -1.21, "N135": -1.24, "sum over the ligands": -0.56}, "moments_muB": {"cell": 0.0, "Cu60": 0.57, "sizes on the other Cu": "0.49 to 0.58"}, "gap_eV": {"r²SCAN+rVV10": 0.35, "HSE06-D3(BJ)": 2.02}, "dipole_e_Å": 0.57}, {"state": "the surface with 2 acnac on its Cu atom and 2 H on its O atoms", "formula": "Cu₆₄C₁₀H₁₈N₂O₆₆", "other_starts_relaxed_by_dft_lie_higher_by_eV": [0.2, 0.24, 0.32], "bonded_neighbours_Å": {"Cu60": "N152 1.93, N137 2.01, O146 1.96, O131 1.97, O119 2.22", "H129": "O100 0.99", "H130": "O120 0.97"}, "bonds_that_tie_it_to_the_surface_Å": {"Cu60": [2.22]}, "ligands'_bonds_to_metal_atoms_Å": ["acnac: O131–Cu60 1.97, N137–Cu60 2.01, N137–Cu62 2.10", "acnac: O146–Cu60 1.96, N152–Cu60 1.93"], "rise_from_its_starting_place_Å": 2.51, "bader_charges_e": {"Cu60": 1.17, "O131": -1.21, "N137": -1.22, "O146": -1.2, "N152": -1.25, "sum over the ligands": -1.05}, "moments_muB": {"cell": 2.0, "Cu60": 0.62, "sizes on the other Cu": "0.04 to 0.58"}, "gap_eV": {"r²SCAN+rVV10": 0.13, "HSE06-D3(BJ)": 1.02}, "band_edges_from_the_vacuum_eV": {"r²SCAN+rVV10": {"highest_filled": -4.11, "lowest_empty": -3.98}, "HSE06-D3(BJ)": {"highest_filled": -4.53, "lowest_empty": -3.51}}, "dipole_e_Å": 0.86, "positions_Å": "Cu60 1.49 8.05 16.10; Cu62 2.10 9.68 13.69; O100 -0.84 9.44 11.80; O119 1.66 7.86 13.90; O120 -1.19 7.93 13.96; H129 -0.89 9.31 12.78; H130 -1.09 8.26 14.87; O131 -0.10 9.22 16.14; C132 -0.16 10.47 16.32; C133 -1.55 11.05 16.42; C134 0.95 11.32 16.46; C135 2.27 10.92 16.27; C136 3.38 11.84 16.65; N137 2.56 9.71 15.74; H138 -1.54 12.13 16.52; H139 -2.10 10.77 15.52; H140 -2.07 10.60 17.27; H141 0.77 12.35 16.74; H142 4.28 11.64 16.06; H143 3.10 12.88 16.50; H144 3.63 11.70 17.70; H145 3.56 9.53 15.74; O146 0.22 6.57 16.32; C147 0.50 5.33 16.42; C148 -0.69 4.41 16.52; C149 1.78 4.79 16.47; C150 2.96 5.56 16.54; C151 4.27 4.84 16.74; N152 2.97 6.87 16.47; H153 -1.49 4.78 15.87; H154 -0.44 3.38 16.27; H155 -1.08 4.44 17.55; H156 1.88 3.71 16.57; H157 4.24 3.84 16.29; H158 5.10 5.40 16.31; H159 4.45 4.71 17.81; H160 3.91 7.26 16.45"}, {"state": "Hacnac", "formula": "C₅H₉NO", "bonded_neighbours_Å": {"H1": "N8 1.02"}, "bader_charges_e": {"H1": 0.51, "O2": -1.21, "N8": -1.28}}, {"state": "the surface without its Cu atom and with 2 H in its place", "formula": "Cu₆₃H₂O₆₄", "other_starts_relaxed_by_dft_lie_higher_by_eV": [0.12, 0.29, 0.41], "bonded_neighbours_Å": {"H128": "O119 0.98", "H129": "O111 0.97", "O119": "H128 0.98, Cu47 1.92, Cu60 1.93", "O99": "Cu46 1.88, Cu59 1.90, Cu41 1.91", "O111": "H129 0.97, Cu46 1.97, Cu57 1.98, Cu63 1.99"}, "moments_muB": {"cell": -1.0, "sizes on the other Cu": "0.50 to 0.58"}, "gap_eV": {"HSE06-D3(BJ)": 2.08}, "dipole_e_Å": 0.04, "positions_Å": "O99 -0.85 9.39 11.75; O111 -0.52 11.60 13.22; O119 -1.08 7.90 14.08; H128 -1.01 8.57 13.36; H129 -0.58 10.71 13.60"}, {"state": "Cu(acnac)₂", "formula": "CuC₁₀H₁₆N₂O₂", "bonded_neighbours_Å": {"Cu1": "N23 1.89, N8 1.89, O17 1.95, O2 1.95"}, "bader_charges_e": {"Cu1": 1.13, "O2": -1.2, "N8": -1.25, "O17": -1.2, "N23": -1.25}, "moments_muB": {"molecule": 1.0, "Cu1": 0.62}, "homo_lumo_gap_eV": {"r²SCAN+rVV10": 1.91, "HSE06-D3(BJ)": 3.97}, "positions_Å": "Cu1 9.06 11.00 9.56; O2 9.73 9.31 8.87; C3 9.40 8.14 9.29; C4 10.07 7.01 8.57; C5 8.51 7.88 10.32; C6 7.83 8.86 11.07; C7 6.89 8.39 12.15; N8 7.98 10.14 10.85; H9 9.76 6.03 8.95; H10 9.84 7.07 7.51; H11 11.16 7.11 8.67; H12 8.33 6.84 10.58; H13 7.41 7.73 12.84; H14 6.47 9.23 12.70; H15 6.08 7.82 11.71; H16 7.43 10.74 11.45; O17 8.40 12.70 10.24; C18 8.71 13.86 9.81; C19 8.04 15.00 10.53; C20 9.59 14.13 8.77; C21 10.28 13.14 8.03; C22 11.19 13.61 6.93; N23 10.15 11.86 8.27; H24 6.95 14.88 10.44; H25 8.33 15.97 10.13; H26 8.28 14.95 11.59; H27 9.77 15.16 8.51; H28 11.92 14.32 7.32; H29 11.72 12.78 6.47; H30 10.62 14.13 6.16; H31 10.69 11.26 7.66"}, {"state": "H₂O", "formula": "H₂O", "bonded_neighbours_Å": {"H1": "O2 0.96"}, "bader_charges_e": {"H1": 0.57, "O2": -1.14}}]}, "notes_on_the_results": {"doubts": ["In the surface with 2 acnac on its Cu atom and 2 H on its O atoms the moments of atoms far from the site differ from the starting surface's, and its energy includes that change.", "The program warned of the electronic state or energy of the surface with 2 acnac on its Cu atom and 2 H on its O atoms (changed order, unconfirmed state)."]}, "run_times": ["r²SCAN+rVV10 relaxation in our DFT code, with the learned potential PET-MAD choosing the steps, 18 runs (128 to 160 atoms): 198 to 2,577 s each on 32 vCPUs (AMD EPYC, AMD EPYC 9755, Intel Xeon).", "r²SCAN+rVV10 single point in our DFT code, with a search for lower electronic states, 18 runs (128 to 160 atoms): 407 to 2,345 s each on 32 vCPUs (AMD EPYC, AMD EPYC 9755, Intel Xeon, Intel Xeon 6975P-C).", "search for low forms with the learned potential PET-MAD and D3(BJ), 8 runs (129 to 160 atoms): 1,378 to 6,499 s each on 16 vCPUs (AMD EPYC, Intel Xeon).", "search for low forms with the learned potential PET-MAD and D3(BJ) (128 atoms): 2,122 s on 32 vCPUs (AMD EPYC).", "rev-vdW-DF2 single point in our DFT code, with a search for lower electronic states, 5 runs (128 to 160 atoms): 1,757 to 5,266 s each on 32 vCPUs (AMD EPYC, AMD EPYC 9755, Intel Xeon 6975P-C).", "RPBE single point in our DFT code, with a search for lower electronic states, 5 runs (128 to 160 atoms): 2,203 to 6,934 s each on 32 vCPUs (AMD EPYC, AMD EPYC 9755, Intel Xeon 6975P-C).", "HSE06-D3(BJ) single point in our DFT code, with a search for lower electronic states, 5 runs (128 to 160 atoms): 46 to 111 s each on one H100.", "anneals by molecular dynamics, and relaxations with a learned potential, and not DFT, 4 runs (129 to 160 atoms): 57 to 165 s each on one shared H100.", "search for a molecule's low forms with the learned potential OrbMol-v2, 3 runs (3 to 31 atoms): 8 to 152 s each on 8 vCPUs (AMD EPYC, Intel Xeon).", "r²SCAN+rVV10 relaxation of a molecule in our DFT code, with the learned potential OrbMol-v2 choosing the steps, 3 runs (3 to 31 atoms): 14 to 185 s each on 16 vCPUs (AMD EPYC).", "r²SCAN+rVV10 single point of a molecule in our DFT code, with a search for lower electronic states, 2 runs (3 to 16 atoms): 32 to 53 s each on 8 vCPUs (AMD EPYC).", "rev-vdW-DF2 single point of a molecule in our DFT code, with a search for lower electronic states, 2 runs (3 to 16 atoms): 18 to 33 s each on 8 vCPUs (AMD EPYC).", "RPBE single point of a molecule in our DFT code, with a search for lower electronic states, 2 runs (3 to 16 atoms): 11 to 18 s each on 8 vCPUs (AMD EPYC).", "HSE06-D3(BJ) single point of a molecule in our DFT code, with a search for lower electronic states (16 atoms): 19 s on one H200.", "ωB97M-V single point of a molecule in our DFT code, with a search for lower electronic states (16 atoms): 20 s on one H200.", "r²SCAN+rVV10 single point of a molecule in our DFT code, with a search for lower electronic states (31 atoms): 167 s on 16 vCPUs (Intel Xeon).", "rev-vdW-DF2 single point of a molecule in our DFT code, with a search for lower electronic states (31 atoms): 108 s on 16 vCPUs (Intel Xeon).", "RPBE single point of a molecule in our DFT code, with a search for lower electronic states (31 atoms): 63 s on 16 vCPUs (Intel Xeon).", "HSE06-D3(BJ) single point of a molecule in our DFT code, with a search for lower electronic states (31 atoms): 16 s on one H100.", "ωB97M-V single point of a molecule in our DFT code, with a search for lower electronic states (31 atoms): 34 s on one H100.", "HSE06-D3(BJ) single point of a molecule in our DFT code, with a search for lower electronic states (3 atoms): 20 s on 8 vCPUs (AMD EPYC).", "ωB97M-V single point of a molecule in our DFT code, with a search for lower electronic states (3 atoms): 66 s on 8 vCPUs (AMD EPYC).", "r²SCAN+rVV10 single point of the bulk crystal in our DFT code, with a search for lower electronic states (16 atoms): 14 s on 16 vCPUs (AMD EPYC).", "rev-vdW-DF2 single point of the bulk crystal in our DFT code, with a search for lower electronic states (16 atoms): 15 s on 16 vCPUs (AMD EPYC).", "RPBE single point of the bulk crystal in our DFT code, with a search for lower electronic states (16 atoms): 12 s on 16 vCPUs (AMD EPYC).", "HSE06-D3(BJ) single point of the bulk crystal in our DFT code, with a search for lower electronic states (16 atoms): 17 s on one H200."]}